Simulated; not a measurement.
{"material": "amorphous SiO₂/largely crystalline HfO₂ with an oxide layer of 50% Ba and 50% In, at 3.6×10¹⁴ cations/cm²", "family": "thinner and thicker dipole layers between amorphous silica and largely crystalline hafnia", "design": {"dopant": "Ba", "codopant": "In", "share": 50, "cations": 4}, "added_cations_1e14_per_cm2": {"Ba": 1.81, "In": 1.81}, "method": "Learned potentials made this structure. NEP89 quenched the two films, and PET-MAD relaxed them, and then, with every mass set to 25 u, melted the middle of the stack at 5000 K, held it at 3200 K for 4.5 ps, cooled it to 1400 K in 9 ps and then to 100 K, and relaxed it. r²SCAN at 500 eV (PAW, Γ point, dipole correction) then relaxed it for up to 12 steps, towards 0.12 eV/Å. Atoms tagged 0 stayed where the potentials put them, and those tagged 2 moved as one body. The undoped stacks' and crystalline oxides' values were calculated beforehand in the DFT code, with the same PAW files. A threshold shift is the vacuum step of a blank, which is the same stack with a layer of HfO₂, less this stack's. The blank's layer has as many cations as this one. What HSE06 adds to the blank is taken from a blank with eight. No cell was tested for whether bonds still join the silica to the hafnia.", "check_against_measurements": "At this dose the method failed its check. With La, Al and Y, mean shifts from the blank were 0.165 V off, where predicting no shift gives 0.166, though the three came out in the measured order. From the stack with no layer, which wasn't the check's zero, they were 0.05 V off. The measured values were interpolated or scaled from other doses, and the other elements and quantities are unchecked at this one. No measured shift was compared for Ba. No measured shift was compared for In.", "limits": "There is no silicon channel, gate metal or fixed charge, and the layer was put at the interface by hand. The potentials have no explicit long-range electrostatics. PET-MAD's energies favour large dipoles more than r²SCAN's do, so it probably exaggerates differences between layers. The slab's free faces can set its gap. The melt's height is fixed by an assumed volume for each oxide, which the added thickness mostly repeats.", "note": "This is one small glass. Its step scatters from glass to glass by 0.6 to 1.2 V, depending on the layer, so only the mean of many is a prediction. A state's shares are as the DFT code divides it among the atoms, and another division would give other shares.", "zero_of_the_shifts": "The blank only adds HfO₂ to HfO₂, which should shift nothing, yet its vacuum step lies 0.21 ± 0.05 V from that of the stack with no layer, for an unknown cause. So the zero of these shifts is unsure by about that much, and those from the blank were mostly more negative than the measured ones.", "threshold_shift_of_all_cells_V": {"mean": -0.468, "standard_error": 0.082, "cells": 128, "mean_from_the_stack_with_no_layer": -0.255}, "r2SCAN": {"vacuum_step_hafnia_less_silica_eV": -1.003, "slab_gap_eV": 3.927, "highest_filled_state_shares": {"O": 0.92, "Si": 0.02, "Hf": 0.0, "Ba": 0.04, "In": 0.02}, "lowest_empty_state_shares": {"O": 0.56, "Si": 0.06, "Hf": 0.07, "Ba": 0.01, "In": 0.3}, "threshold_shift_V": -0.891, "largest_force_left_eV_per_angstrom": 0.115, "dopants": {"Ba": {"effective_coordination_number": 4.8, "oxygen_bond_angstrom": 2.634, "share_of_its_oxygens_on_Si": 0.64, "share_of_its_oxygens_on_Hf": 0.27}, "In": {"effective_coordination_number": 5.01, "oxygen_bond_angstrom": 2.15, "share_of_its_oxygens_on_Si": 0.56, "share_of_its_oxygens_on_Hf": 0.56}}, "Si_O_Si_bridges": 43, "oxygens_on_one_Si": 10, "O_O_bonds": 0}, "structure_from_the_learned_potentials": {"cell_angstrom": [10.5, 10.5, 28.0], "elements": "O O O Si O Si O Si O O O Si Si O Si O Si O O Si O O O Si Si O O O Si Si O Si O Si O Si O Si O Si O O Si O Si O O O O Si O O O O O O O O O O Si O Si O Si O O O O O Si O O O O O Hf O Hf Hf Hf Hf O O O O Hf O O Hf O O Hf O O Hf O O Hf O O O Hf O O O O Hf O Hf Hf O O O Hf O Hf O Hf O Hf O O Hf O O O O O O O O O O Hf Hf O Hf O Hf O O Hf O Ba In O O O In Ba O O", "tags": "000101100101110000010110110111000110101010011011010010101100001101010001111121112211212122222212221121112121221222111212111222212112112122122112111111111", "positions_angstrom": [[5.747, 2.725, 7.702], [1.735, 3.892, 5.733], [0.318, 4.396, 7.88], [6.235, 3.106, 9.261], [6.294, 5.914, 7.562], [5.882, 3.939, 13.428], [1.379, 3.966, 10.375], [0.259, 4.372, 6.253], [9.318, 0.576, 5.472], [1.545, 3.27, 15.766], [5.131, 6.697, 5.466], [9.537, 8.256, 11.447], [0.716, 5.03, 9.281], [0.182, 1.734, 17.396], [8.843, 1.992, 6.132], [10.344, 5.91, 5.849], [7.461, 5.685, 8.664], [9.013, 8.357, 6.112], [1.593, 8.544, 7.836], [6.598, 9.101, 11.156], [6.5, 4.325, 5.511], [5.623, 8.978, 9.856], [10.345, 8.815, 12.718], [5.953, 2.95, 6.113], [1.516, 7.914, 9.335], [6.298, 7.794, 12.09], [3.918, 0.04, 8.699], [9.966, 5.336, 10.291], [0.586, 1.914, 15.844], [4.215, 8.935, 9.068], [9.634, 3.344, 5.642], [9.035, 6.769, 6.314], [1.346, 0.962, 8.504], [0.185, 4.456, 11.522], [8.744, 6.876, 12.078], [6.416, 5.857, 5.933], [0.171, 8.178, 10.22], [2.049, 9.017, 6.353], [6.938, 1.921, 10.249], [10.226, 0.905, 8.535], [7.104, 6.34, 10.107], [4.352, 7.884, 7.805], [3.193, 3.701, 6.461], [1.657, 6.32, 9.094], [7.173, 6.456, 11.726], [0.735, 9.336, 5.496], [2.926, 8.469, 9.993], [6.56, 5.19, 12.589], [9.304, 1.963, 7.701], [7.1, 1.402, 11.766], [8.743, 6.346, 7.886], [9.842, 10.011, 7.808], [8.583, 0.999, 12.292], [4.4, 3.028, 5.548], [8.216, 9.058, 10.835], [3.531, 5.275, 6.942], [5.008, 3.619, 10.094], [6.775, 2.549, 12.98], [7.236, 1.981, 5.797], [2.794, 10.474, 6.461], [9.833, 9.723, 6.208], [7.792, 6.409, 5.358], [9.943, 1.563, 11.59], [6.236, 0.024, 11.887], [3.943, 6.858, 6.569], [9.812, 1.077, 10.055], [7.516, 4.09, 8.981], [9.152, 4.037, 15.562], [2.828, 7.73, 5.755], [3.059, 2.506, 7.584], [2.815, 0.906, 7.813], [6.351, 3.976, 15.014], [3.316, 0.69, 13.268], [5.845, 0.385, 18.281], [8.89, 0.135, 18.676], [0.638, 9.106, 17.475], [0.487, 5.615, 22.211], [4.332, 3.541, 13.42], [7.971, 2.373, 14.983], [9.117, 4.405, 17.459], [2.238, 8.279, 21.107], [7.486, 5.616, 22.211], [6.878, 0.72, 15.455], [4.184, 8.493, 16.876], [7.487, 6.868, 20.628], [5.765, 7.848, 18.983], [9.236, 8.279, 21.11], [5.694, 2.902, 18.878], [7.484, 4.144, 20.824], [5.733, 3.028, 21.113], [0.485, 9.394, 20.824], [9.235, 4.468, 22.639], [7.488, 0.363, 22.217], [7.484, 1.617, 20.636], [2.269, 7.998, 19.078], [0.486, 0.362, 22.218], [5.741, 9.716, 22.639], [2.236, 4.466, 22.641], [2.326, 4.334, 17.368], [2.141, 6.413, 17.142], [7.489, 9.397, 20.82], [4.312, 5.275, 17.773], [7.646, 7.312, 18.238], [1.627, 0.718, 15.437], [5.731, 1.66, 22.59], [7.163, 8.427, 16.718], [2.234, 6.908, 22.579], [0.516, 7.015, 18.379], [5.736, 6.911, 22.581], [3.985, 5.615, 22.209], [5.803, 4.03, 17.149], [3.983, 4.142, 20.821], [9.234, 9.714, 22.642], [9.238, 1.658, 22.59], [2.428, 9.516, 16.507], [7.217, 5.331, 17.825], [5.865, 9.906, 16.56], [2.233, 1.656, 22.592], [0.354, 0.243, 18.698], [5.733, 4.47, 22.635], [3.956, 1.55, 18.354], [4.052, 2.97, 16.68], [9.749, 3.163, 11.792], [2.234, 3.025, 21.116], [0.486, 6.867, 20.626], [3.986, 6.868, 20.626], [2.238, 9.713, 22.637], [7.501, 2.756, 16.962], [9.238, 6.909, 22.583], [9.312, 8.032, 19.089], [4.04, 0.459, 16.358], [0.486, 1.615, 20.634], [0.515, 4.844, 18.184], [9.809, 1.635, 14.894], [9.234, 3.028, 21.115], [3.956, 7.162, 18.381], [3.983, 1.616, 20.634], [5.739, 8.279, 21.107], [9.39, 6.471, 17.171], [3.988, 0.363, 22.217], [3.991, 9.395, 20.823], [8.954, 3.045, 19.036], [7.589, 1.545, 18.619], [0.486, 4.142, 20.824], [3.256, 2.269, 11.181], [3.545, 1.958, 14.82], [0.739, 5.185, 12.776], [2.432, 0.272, 18.422], [1.906, 8.654, 14.828], [1.488, 10.103, 13.414], [10.494, 6.708, 14.514], [2.583, 3.039, 18.889], [0.845, 1.103, 12.165]]}, "structure_after_r2SCAN": {"cell_angstrom": [10.5, 10.5, 28.0], "elements": "O O O Si O Si O Si O O O Si Si O Si O Si O O Si O O O Si Si O O O Si Si O Si O Si O Si O Si O Si O O Si O Si O O O O Si O O O O O O O O O O Si O Si O Si O O O O O Si O O O O O Hf O Hf Hf Hf Hf O O O O Hf O O Hf O O Hf O O Hf O O Hf O O O Hf O O O O Hf O Hf Hf O O O Hf O Hf O Hf O Hf O O Hf O O O O O O O O O O Hf Hf O Hf O Hf O O Hf O Ba In O O O In Ba O O", "tags": "000101100101110000010110110111000110101010011011010010101100001101010001111121112211212122222212221121112121221222111212111222212112112122122112111111111", "positions_angstrom": [[5.747, 2.725, 7.702], [1.735, 3.892, 5.733], [0.318, 4.396, 7.88], [6.268, 3.084, 9.237], [6.294, 5.914, 7.562], [5.905, 3.95, 13.198], [1.327, 3.959, 10.34], [0.259, 4.372, 6.253], [9.318, 0.576, 5.472], [1.766, 3.132, 15.357], [5.131, 6.697, 5.466], [9.526, 8.327, 11.342], [0.692, 5.048, 9.271], [0.444, 1.667, 17.065], [8.843, 1.992, 6.132], [10.344, 5.91, 5.849], [7.461, 5.685, 8.664], [9.013, 8.357, 6.112], [1.593, 8.544, 7.836], [6.595, 9.122, 11.094], [6.5, 4.325, 5.511], [5.614, 8.973, 9.816], [10.363, 8.944, 12.558], [5.953, 2.95, 6.113], [1.52, 7.908, 9.319], [6.32, 7.843, 12.063], [3.918, 0.04, 8.699], [9.94, 5.36, 10.268], [0.785, 1.798, 15.5], [4.2, 8.935, 9.06], [9.634, 3.344, 5.642], [9.035, 6.769, 6.314], [1.346, 0.962, 8.504], [0.154, 4.462, 11.491], [8.764, 6.964, 12.008], [6.416, 5.857, 5.933], [0.142, 8.192, 10.12], [2.049, 9.017, 6.353], [6.977, 1.816, 10.073], [10.226, 0.905, 8.535], [7.109, 6.406, 10.058], [4.352, 7.884, 7.805], [3.193, 3.701, 6.461], [1.664, 6.315, 9.095], [7.2, 6.52, 11.669], [0.735, 9.336, 5.496], [2.912, 8.479, 9.993], [6.591, 5.242, 12.458], [9.304, 1.963, 7.701], [7.111, 1.384, 11.616], [8.743, 6.346, 7.886], [9.842, 10.011, 7.808], [8.576, 1.031, 12.263], [4.4, 3.028, 5.548], [8.2, 9.108, 10.732], [3.531, 5.275, 6.942], [5.111, 3.633, 10.134], [6.787, 2.6, 12.699], [7.236, 1.981, 5.797], [2.794, 10.474, 6.461], [9.833, 9.723, 6.208], [7.792, 6.409, 5.358], [9.954, 1.589, 11.569], [6.243, 0.034, 11.819], [3.943, 6.858, 6.569], [9.803, 1.058, 10.051], [7.516, 4.09, 8.981], [9.279, 4.017, 15.135], [2.828, 7.73, 5.755], [3.059, 2.506, 7.584], [2.815, 0.906, 7.813], [6.447, 3.942, 14.743], [3.455, 0.63, 12.886], [6.062, 0.289, 17.824], [9.109, 0.037, 18.221], [0.834, 8.982, 17.054], [0.715, 5.509, 21.785], [4.364, 3.538, 13.191], [8.141, 2.329, 14.569], [9.287, 4.317, 17.044], [2.466, 8.173, 20.68], [7.714, 5.509, 21.785], [7.041, 0.677, 15.036], [4.418, 8.36, 16.452], [7.715, 6.762, 20.201], [5.978, 7.761, 18.561], [9.464, 8.172, 20.683], [5.914, 2.781, 18.495], [7.712, 4.038, 20.397], [5.961, 2.922, 20.687], [0.713, 9.288, 20.397], [9.463, 4.361, 22.212], [7.716, 0.257, 21.791], [7.712, 1.511, 20.209], [2.495, 7.919, 18.644], [0.714, 0.256, 21.791], [5.969, 9.61, 22.212], [2.464, 4.359, 22.215], [2.523, 4.228, 16.967], [2.349, 6.323, 16.741], [7.717, 9.29, 20.394], [4.486, 5.159, 17.389], [7.858, 7.238, 17.833], [1.79, 0.579, 15.09], [5.959, 1.554, 22.163], [7.4, 8.358, 16.307], [2.462, 6.802, 22.153], [0.729, 6.916, 17.982], [5.964, 6.804, 22.155], [4.213, 5.509, 21.783], [5.995, 3.94, 16.805], [4.211, 4.036, 20.395], [9.462, 9.608, 22.215], [9.466, 1.552, 22.163], [2.648, 9.36, 16.129], [7.402, 5.259, 17.432], [6.065, 9.81, 16.102], [2.462, 1.549, 22.166], [0.568, 0.126, 18.304], [5.962, 4.364, 22.209], [4.169, 1.432, 17.958], [4.251, 2.842, 16.327], [9.692, 3.185, 11.762], [2.462, 2.919, 20.69], [0.714, 6.761, 20.2], [4.214, 6.762, 20.2], [2.467, 9.607, 22.21], [7.718, 2.68, 16.563], [9.466, 6.802, 22.157], [9.536, 7.954, 18.672], [4.224, 0.328, 15.932], [0.714, 1.509, 20.208], [0.711, 4.748, 17.745], [9.961, 1.562, 14.619], [9.462, 2.921, 20.689], [4.176, 7.053, 17.973], [4.211, 1.51, 20.208], [5.967, 8.173, 20.681], [9.576, 6.38, 16.798], [4.216, 0.256, 21.79], [4.219, 9.289, 20.396], [9.167, 2.949, 18.614], [7.806, 1.444, 18.196], [0.714, 4.036, 20.398], [3.241, 2.305, 10.974], [3.694, 1.863, 14.483], [0.751, 5.196, 12.711], [2.646, 0.152, 18.01], [2.135, 8.545, 14.425], [1.658, 10.052, 13.095], [10.541, 6.84, 14.34], [2.787, 2.941, 18.486], [0.887, 1.2, 12.098]]}, "run_times": ["melt and quench of 2 cells with the learned potential PET-MAD, 64 runs (153 atoms): 2,117 to 4,718 s each on 4 vCPUs (AMD EPYC, Intel Xeon).", "r²SCAN relaxation, 128 runs (153 atoms): 93 to 873 s each on 16 vCPUs (AMD EPYC, Intel Xeon).", "HSE06 single point, 4 runs (153 atoms): 339 to 853 s each on 16 vCPUs (AMD EPYC, Intel Xeon)."]}